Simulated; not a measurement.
{"title": "Diffusion of Os through HfN, by Hf vacancies", "series": ["Guests in HfN, on the Hf site", "Os in conducting nitrides, on a metal's site"], "method": "Plane-wave PAW DFT in our DFT code, in a neutral periodic cell of the ideal crystal, of fixed size, at 0 K, with no zero-point energy or spin–orbit coupling. The learned potential PET-OMat-S 1.0 proposed starting structures, and gives none of the values. r²SCAN relaxed them with quicker settings: a 2×2×2 k-mesh, a smearing of 0.2 eV, coarser grids, larger cores for a host's late metals, and plane waves that fade out around 390 eV. r²SCAN's energies are single points at those structures, on a 6×6×6 mesh (interpolated from a coarser one) with that cutoff at 570 eV and a search for lower electronic and magnetic states, and are extrapolated from a smearing of 0.1 eV to none. PBEsol, RPBE and optB86b-vdW gave single points on the coarse mesh, with spin only where r²SCAN has moments and with those structures stretched to each one's own lattice, and take r²SCAN's correction for the mesh.", "search": "The potential found 11 forms and tried 81 paths between them. r²SCAN then made 14 relaxations, screened the saddles that could matter by single points, and made 12 climbing-image elastic bands, from bent starts. No saddle's vibrations were calculated. The search allows one vacancy, within 5.8 Å of the guest, and at most one host atom on a wrong site, so it leaves out clusters of vacancies. This is diffusion through the perfect lattice, while in a real film grain boundaries are often much faster.", "definitions": "The migration barrier is the highest saddle of the lowest path found on which the guest can travel without end, over the defect's lowest form. The pair has to travel as a whole, so the vacancy must also get round the guest, or leave it and come back. A binding energy is positive where the two attract. The activation energies are the highest saddle over the lone guest on its site, with and without the cost of making the vacancy, and hold at low temperature while few guests are paired. But where a vacancy costs less than the binding energy, most guests on these sites are paired in equilibrium, so the one with equilibrium vacancies counts from the pair, and equals the migration barrier. Clusters aren't allowed for. A guest that prefers another sort of site has to pay that difference too. A removed host atom goes to a reservoir at either of two limits. Each is where the host meets that pure element (hexagonal close-packed Hf; N₂ gas) or, if that comes first, where the other element's vacancies cost nothing. Each method has its own limits, which are named as in r²SCAN. These are outer bounds, which ignore antisites, the host's other compounds and any that the guest would form. A relaxation volume is by how much the defect would swell a free crystal, and directions are on the conventional cell's three axes.", "known_errors": "Against measurements, the main method's activation energies with equilibrium vacancies, taken at a pure element's chemical potential or midway between the two and not at these records' narrower limits, were 51% off on average (2.25 eV, and at worst 101% too high, for Mo in MoSi₂) for 10 cases in TiC, ZrC, NbC, NiAl, MoSi₂, TiSi₂, CoSi₂ and TiN, and 9 were too high. That misses our mark for the values. The other functionals erred alike. The cell's size and the search's limits explain a part. The rest, which wasn't tested, is probably that real samples are off stoichiometry, and diffuse by clusters of defects or along boundaries. So diffusion in a real film may be many decades faster. The barrier wasn't checked apart from the other terms. In tests, a final mesh 1.6 times as dense moved 9 barriers by 0.01 eV on average (0.4% of their size, and 0.03 eV at most), and 21 vacancies' formation energies by 0.03 eV on average (1.4% of their size, and 0.13 eV at most). Cells of twice the size moved 14 barriers by 0.09 eV on average (3.0% of their size, and 0.39 eV at most), and 12 vacancies' formation energies by 0.07 eV on average (2.3% of their size, and 0.29 eV at most). VASP in our DFT code's place moved 7 barriers by 0.01 eV on average (0.3% of their size, and 0.02 eV at most), and 4 vacancies' formation energies by 0.01 eV on average (0.3% of their size, and 0.02 eV at most). The search can miss a lower path or form. Of 53 routes that a test searched again, twice as hard and with other potentials, 4 ended with a saddle or a resting form over 0.1 eV lower, and 2 with one that much higher, by up to 23% of the barrier. Binding energies are less sure in proportion. The denser mesh moved 7 of them by 0.03 eV on average (9% of their size, and 0.06 eV at most), and the larger cells moved 10 by 0.04 eV (10%, and 0.14 eV at most).", "host": {"name": "HfN", "structure": "rock salt", "space_group": "Fm-3m (225)", "r²SCAN lattice constants, Å": [4.526, 4.526, 4.526], "r²SCAN bulk modulus, GPa": 282, "supercell": "128 sites, at least 12.8 Å from their images", "formation energy, eV per atom": {"r²SCAN": -1.88, "PBEsol": -1.88, "RPBE": -1.46, "optB86b-vdW": -1.88}, "r²SCAN mean Bader charges, e": {"Hf": 2.02, "N": -2.02}, "r²SCAN chemical potentials, in eV from the pure elements'": {"Hf-rich (where N vacancies cost nothing)": {"Hf": -0.43, "N": -3.33}, "N-rich (where Hf vacancies cost nothing)": {"Hf": -1.31, "N": -2.44}}}, "values": {"migration barrier, eV": {"r²SCAN": 2.58, "PBEsol": 3.15, "RPBE": 2.26, "optB86b-vdW": 2.89}, "vacancy's formation energy, eV": {"against pure Hf": {"r²SCAN": 1.31, "PBEsol": 2.24, "RPBE": 1.14, "optB86b-vdW": 1.98}, "Hf-rich (where N vacancies cost nothing)": {"r²SCAN": 0.88, "PBEsol": 1.9, "RPBE": 0.77, "optB86b-vdW": 1.66}, "N-rich (where Hf vacancies cost nothing)": {"r²SCAN": 0.0, "PBEsol": 0.0, "RPBE": 0.0, "optB86b-vdW": 0.0}}, "activation energy with equilibrium vacancies, eV": {"Hf-rich (where N vacancies cost nothing)": {"r²SCAN": 3.49, "PBEsol": 4.55, "RPBE": 3.14, "optB86b-vdW": 4.26}, "N-rich (where Hf vacancies cost nothing)": {"r²SCAN": 2.6, "PBEsol": 3.15, "RPBE": 2.37, "optB86b-vdW": 2.89}}, "binding energy of the lowest pair, eV": {"r²SCAN": -0.02, "PBEsol": 0.49, "RPBE": -0.1, "optB86b-vdW": 0.3}, "activation energy at a fixed concentration of vacancies, eV": {"r²SCAN": 2.6, "PBEsol": 2.65, "RPBE": 2.37, "optB86b-vdW": 2.6}, "the path's highest hop that moves the guest": {"in which": "an atom of Hf moves 1.73 Å and the guest moves 1.55 Å", "its top over the lowest pair, eV": {"r²SCAN": 2.58, "PBEsol": 3.15, "RPBE": 2.26, "optB86b-vdW": 2.89}}, "directions": "That barrier is for travel in all three dimensions.", "agreement": "r²SCAN, PBEsol, RPBE and optB86b-vdW put the migration barrier from 2.26 to 3.15 eV, a spread of 34% of r²SCAN's value."}, "rates": {"about": "Each is log₁₀ of a rate in s⁻¹, as ν exp(−E/kT) with that functional's energy. ν is 3.4 THz, the frequency in a sine-shaped well of the limiting hop's r²SCAN height, length and mass. That leaves out the entropy and the number of equivalent hops, which can add two or more decades, and an error of 0.1 eV is 0.75 decades at 400 °C.", "one pair's passages over the highest saddle": {"100 °C": {"r²SCAN": -22.4, "PBEsol": -30.0, "RPBE": -18.0, "optB86b-vdW": -26.5}, "400 °C": {"r²SCAN": -6.8, "PBEsol": -11.0, "RPBE": -4.4, "optB86b-vdW": -9.1}, "800 °C": {"r²SCAN": 0.4, "PBEsol": -2.3, "RPBE": 1.9, "optB86b-vdW": -1.1}}}, "the lowest form, in r²SCAN": {"form": "The guest is on a site of Hf, 0.05 Å from its centre. Empty site: Hf (4.6 Å from the guest).", "guest's nearest atoms' distances, Å": {"N": [2.2, 2.26, 2.26, 2.26, 2.26, 2.26]}, "guest's Bader charge, e": 0.84, "guest's Bader volume, Å³": 14.4, "guest's moment, μB": 0.0, "relaxation volume, Å³": -5.8, "atoms around the guest (x y z from it, Å)": "N 2.20 0.00 0.00; N 0.06 -0.01 -2.26; N 0.07 2.26 0.00; N 0.06 -2.26 0.00; N 0.07 0.00 2.26; N -2.26 0.00 0.00; Hf -2.19 2.24 0.00; Hf -2.19 0.00 -2.24; Hf -2.19 0.00 2.24; Hf -2.19 -2.24 0.00; Hf 0.06 2.24 -2.24; Hf 0.06 -2.24 2.24; Hf 0.06 2.24 2.25; Hf 0.06 -2.25 -2.25; Hf 2.36 2.20 0.00; Hf 2.36 0.00 -2.20; Hf 2.36 0.00 2.20; Hf 2.36 -2.21 0.00"}, "the highest saddle, in r²SCAN": {"on a hop in which": "an atom of Hf moves 1.73 Å and the guest moves 1.55 Å", "guest's nearest atoms' distances, Å": {"N": [1.98, 2.08, 2.41], "Hf": [2.57]}, "guest's Bader charge, e": -0.31, "guest's Bader volume, Å³": 17.2, "guest's moment, μB": 0.0, "relaxation volume, Å³": 6.9, "atoms around the guest (x y z from it, Å)": "N -0.12 0.44 -1.93; N -0.12 -1.96 0.67; N 2.26 0.49 0.67; Hf -0.16 -1.88 -1.75; Hf 2.11 0.43 -1.63; N -2.63 0.42 0.75; Hf -1.44 2.11 1.18; Hf -2.32 0.46 -1.53; Hf 2.12 -1.80 0.58; N -0.27 0.47 2.80; Hf -2.34 -1.78 0.57; N 0.11 3.08 0.44; Hf -0.12 2.65 -1.65; N 2.15 -1.86 -1.70; Hf -0.16 -1.81 2.87; N -2.41 -1.83 -1.70; Hf 1.97 0.51 2.82; Hf 2.14 2.68 0.63"}, "path": {"about": "Energies here are r²SCAN's with the quicker settings, over form A, which is the lowest with the final ones. These hops can be repeated without end, and each round advances the guest by 1.6 Å along [1 -1 0] on average.", "forms": {"A": {"energy, eV": 0.0, "form": "The guest is on a site of Hf, 0.05 Å from its centre. Empty site: Hf (4.6 Å from the guest)."}, "B": {"energy, eV": 0.34, "form": "The guest lies off the sites, 0.85 Å from the nearest. Empty sites: Hf (0.9 Å from the guest), Hf (2.3 Å from the guest)."}, "C": {"energy, eV": 2.34, "form": "The guest lies off the sites, 0.85 Å from the nearest. Empty or shared sites: Hf (0.8 Å from the guest), Hf (3.8 Å from the guest), Hf (3.8 Å from the guest). An atom of Hf (2.6 Å from the guest) lies off the sites, 1.97 Å from an atom of N."}}, "hops": [{"from": "B", "to": "C", "in which": "an atom of Hf moves 1.73 Å and the guest moves 1.55 Å", "top, eV": 2.67}, {"from": "C", "to": "B", "in which": "an atom of Hf moves 1.73 Å and the guest moves 1.55 Å", "top, eV": 2.67}, {"from": "B", "to": "B", "in which": "the guest moves 1.49 Å", "top, eV": 1.4}]}, "run_times": ["r²SCAN relaxation of the perfect supercell, in our DFT code (128 atoms): 129 s on 16 vCPUs (AMD EPYC).", "r²SCAN single points at the full cutoff, on the fine mesh with a search for lower electronic states, and on the coarse mesh, in our DFT code, 5 runs (127 to 128 atoms): 45 to 59 s each on one H100.", "single points in PBEsol, RPBE, optB86b-vdW, in our DFT code, 2 runs (127 to 128 atoms): 234 to 352 s each on 8 vCPUs (AMD EPYC).", "relaxations of a reference crystal or molecule in each functional, in our DFT code, 8 runs (2 atoms): 7 to 40 s each on 8 vCPUs (AMD EPYC, Intel Xeon).", "a search for forms and paths with the learned potential PET-OMat-S 1.0, which only proposes structures (127 atoms): 939 s on 8 vCPUs (AMD EPYC).", "a stretch of the search for the lowest path, which is many r²SCAN relaxations and elastic bands, in our DFT code (127 atoms): 1,151 s on one H100.", "single points in PBEsol, RPBE, optB86b-vdW, in our DFT code, 2 runs (127 to 128 atoms): 17 to 31 s each on one H100.", "a search for single sites' forms with the learned potential PET-OMat-S 1.0, which only proposes structures, 2 runs (127 to 128 atoms): 133 to 274 s each on 4 vCPUs (AMD EPYC, Intel Xeon).", "r²SCAN relaxations of one site, in our DFT code, 2 runs (127 to 128 atoms): 121 to 1,044 s each on 8 vCPUs (AMD EPYC, Intel Xeon 6975P-C).", "r²SCAN single points at the full cutoff, on the fine mesh with a search for lower electronic states, and on the coarse mesh, in our DFT code (127 atoms): 1,711 s on 32 vCPUs (AMD EPYC 9755)."]}